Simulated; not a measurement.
{"formula": "Sr6PtZn2", "space_group": "P2_1/c", "property": "electric field gradients and quadrupole couplings", "method": {"name": "r²SCAN", "program": "dft", "known_error": "These runs use the DFT code's usual PAW data, as the ground state did."}, "notes": ["The gradients are for atoms at rest. Vzz is the tensor's principal value of largest size. A coupling is the size of eQVzz/h, for the isotope's tabulated quadrupole moment Q (Stone, IAEA, INDC(NDS)-0833, 2021). A site's number counts its element's sites in the structure's order.", "Spin–orbit coupling is left out, which can move the gradients at and beside Pt. In our tests it moved some heavy elements' by next to nothing, and Bi's in Bi₂Se₃ by over half.", "We haven't compared a gradient at Pt with measurement, so the known error doesn't cover it.", "The gradients are those of the magnetic state, whose order, uneven filling of the orbitals or slight distortion can give a site a gradient or an asymmetry that the structure's symmetry forbids. Where it makes a site's atoms differ, the largest is given. An NQR line leaves out the hyperfine field of that order, which would split it."], "caution": "Some of these results are doubtful; see the notes after them.", "values": {"sites": {"Sr1": {"Vzz_1e21_V_per_m2": 2.76, "asymmetry": 0.79, "isotope": "87Sr", "quadrupole_coupling_size_MHz": 20.4, "highest_NQR_line_MHz": 3.22}, "Sr2": {"Vzz_1e21_V_per_m2": -3.85, "asymmetry": 0.76, "isotope": "87Sr", "quadrupole_coupling_size_MHz": 28.4, "highest_NQR_line_MHz": 4.51}, "Sr3": {"Vzz_1e21_V_per_m2": -1.6, "asymmetry": 0.79, "isotope": "87Sr", "quadrupole_coupling_size_MHz": 11.8, "highest_NQR_line_MHz": 1.86}, "Pt": {"Vzz_1e21_V_per_m2": 3.55, "asymmetry": 0.63, "Vzz_axis": "at 39° to its shortest bond (to Sr)"}, "Zn": {"Vzz_1e21_V_per_m2": -2.22, "asymmetry": 0.42, "isotope": "67Zn", "quadrupole_coupling_size_MHz": 6.54, "highest_NQR_line_MHz": 1.9}}}, "structure": {"cell": {"a": 7.47, "b": 8.471, "c": 13.446, "beta": 123.1}, "sites": [["Sr", "4e", 0.1036, 0.0383, 0.2453], ["Sr", "4e", 0.2263, 0.6887, 0.0659], ["Sr", "4e", 0.3924, 0.1726, 0.0643], ["Pt", "2a", 0, 0, 0], ["Zn", "4e", 0.3014, 0.1135, 0.7496]], "relaxed_in": "r²SCAN", "starting_structure": "a calculated one from the Alexandria database"}, "ground_state": {"method": "r²SCAN", "program": "dft", "energy_above_hull_meV_per_atom": 44, "magnetic_order": "ferromagnetic"}, "notes_on_the_results": {"notes": ["The gradient at Pt is what is left of large parts that cancel.", "At Sr1, Sr2, Sr3 and Zn, a coarser mesh of k-points may change the gradient by up to a quarter, or by 0.04 × 10²¹ V/m² where it is small.", "The remaining notes are on the crystal's structure and ground state.", "DFT often gives a metal weak moments that the real one lacks, so this one's may not be real."]}, "run_times": {"this_property": ["r²SCAN single point with electric field gradients (18 atoms, 280 k-points, spin-polarised): 3.4 min on 16 vCPUs (Intel Xeon).", "r²SCAN single point with electric field gradients on a coarser k-mesh as a check (18 atoms, 126 k-points, spin-polarised): 2.5 min on 16 vCPUs (Intel Xeon).", "Together these used 94 vCPU-minutes."]}}